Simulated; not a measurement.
{"property": "segregation of a dopant, solute or vacancy to a planar fault", "host": "Hf", "host_structure": "hcp", "fault": "I2 stacking fault on (0 0 0 1)", "guest": "W on a site of Hf", "series": ["Guests on sites of Hf at the I2 stacking fault on (0 0 0 1) in hcp Hf"], "definition": "A segregation energy is that of the cell with the guest at a site, less that with it at the reference, 11.4 Å from the fault's middle. A negative one means that the fault binds the guest.", "method": "r²SCAN, with plane waves and PAW, in a fixed periodic cell of 120 sites, in which the faults lie 25 Å apart and the guest 11.1 Å from its images. The learned potential PET-MAD, which knows no charge, relaxed 12 starts, with the guest or its neighbours pushed off each site. r²SCAN relaxed every atom, from each ideal site, keeping each start's symmetry. The plane waves faded out smoothly about a cutoff of 330 eV, with Gaussian smearing of 0.2 eV, and energies are taken to zero width. It was relaxed on 3×3×1 k-points, and its energy is on 6×6×2. The DFT code's search for lower electronic states ran on each final structure, on the coarser mesh, and included magnetic ones. PBEsol and RPBE repeated the main sites as single points on r²SCAN's structures, at 330 and 330 eV. The structures were scaled by 0.989 for PBEsol and 1.012 for RPBE, which brings the pure host to that functional's own volume. There is no spin–orbit coupling, and no vibration or temperature. Neighbours are listed out to 3.81 Å, or to 1.22 times the nearest one's distance if that is more. As the guest left the centre of a far site, it was also pushed that way at each site where it had stayed at the centre, and the opposite way to its move at every site, and relaxed again.", "known_errors": "No segregation energy has been checked directly. The changes that they imply in an intrinsic fault's energy missed their check against four measured alloys of Cu and Ag, with 5 to 10% of solute: all fell, as measured, but the median error was 75% (8 mJ/m²), and the three of Cu fell too far. Wider or longer cells, or denser k-meshes, moved the energies of ten substitutional solutes in nonmagnetic elemental metals by 0.005 eV (5%) on average, and at most by 0.02. Larger cells weren't tried in compounds. A search with three times the starts and no symmetry changed one of 13 cases drawn at random, none of them an interstitial, by over 0.01 eV. That was Ni in TiN, by 0.06, which can leave its site in several directions. A metal's expansion is an estimate, corrected by the finer mesh's stress and a guessed stiffness, and can differ by 0.05 Å from its relaxed structure's.", "doubts": ["Some of these results are doubtful; see the notes after them."], "segregation_energy_on_the_site_nearest_the_fault's_middle_eV": {"r2SCAN": -0.26, "PBEsol": -0.236, "RPBE": -0.211}, "agreement": "The methods agree on the sign. They span 0.049, or 21% of their mean size.", "sites": [{"height_ang": -1.28, "segregation_energy_eV": {"r2SCAN": -0.26, "PBEsol": -0.236, "RPBE": -0.211}, "r2SCAN": {"without_the_guest": {"stacking": "cubic", "neighbours_ang": "3 Hf at 3.144, 3 Hf at 3.160, 6 Hf at 3.199"}, "neighbours_ang": "3 Hf at 3.067, 2 Hf at 3.086, 1 Hf at 3.091, 6 Hf at 3.165", "move_off_the_site_ang": 0.0, "segregation_on_the_coarser_mesh_eV": -0.21}}, {"height_ang": -3.83, "segregation_energy_eV": {"r2SCAN": -0.154, "PBEsol": -0.173, "RPBE": -0.14}, "r2SCAN": {"without_the_guest": {"stacking": "hexagonal", "neighbours_ang": "3 Hf at 3.137, 3 Hf at 3.144, 6 Hf at 3.199"}, "neighbours_ang": "2 Hf at 2.947, 2 Hf at 3.011, 2 Hf at 3.045, 2 Hf at 3.112, 1 Hf at 3.159, 1 Hf at 3.193, 2 Hf at 3.422", "move_off_the_site_ang": 0.26, "segregation_on_the_coarser_mesh_eV": -0.137}}, {"height_ang": -8.88, "segregation_energy_eV": {"r2SCAN": -0.007}, "r2SCAN": {"without_the_guest": {"stacking": "hexagonal", "neighbours_ang": "3 Hf at 3.123, 3 Hf at 3.130, 6 Hf at 3.199"}, "neighbours_ang": "2 Hf at 2.958, 4 Hf at 3.005, 2 Hf at 3.146, 1 Hf at 3.176, 1 Hf at 3.187, 2 Hf at 3.387", "move_off_the_site_ang": 0.26, "segregation_on_the_coarser_mesh_eV": -0.002}}, {"height_ang": -11.41, "role": "the reference", "stands_at_eV": 0.0, "r2SCAN": {"without_the_guest": {"stacking": "hexagonal", "neighbours_ang": "3 Hf at 3.125, 3 Hf at 3.130, 6 Hf at 3.199"}, "neighbours_ang": "2 Hf at 2.952, 2 Hf at 3.002, 2 Hf at 3.007, 2 Hf at 3.144, 1 Hf at 3.184, 1 Hf at 3.191, 2 Hf at 3.394", "move_off_the_site_ang": 0.27}}], "change_in_the_fault's_energy_for_each_percent_of_those_sites_mJ_per_m2": {"about": "It's an estimate for dilute guests spread at random, with no segregation. One part sums the energies on the 4 atomic planes of Hf nearest the fault, and is uncertain by about 0.5, from the reference alone. The other is from the fault's own stress, as each per cent changes the lattice by −0.112%, taken as alike along all axes.", "r2SCAN": -16.1, "its_parts": {"from_the_sites": -15.0, "from_the_lattice": -1.1}}, "relaxation_volume_at_the_reference_from_the_cell's_pressure_r2SCAN_ang3": -7.6, "clean_fault_r2SCAN": {"energy_mJ_per_m2": 346, "expansion_along_the_normal_ang": 0.1, "volume_for_each_site_ang3": 22.45}, "perfect_crystal_r2SCAN": {"space_group": "P6_3/mmc (194)", "unstrained_cell_to_which_the_indices_refer": {"a_ang": 3.198, "b_ang": 3.198, "c_ang": 5.047, "alpha": 90.0, "beta": 90.0, "gamma": 120.0}, "bulk_modulus_at_fixed_shape_and_sites_GPa": 110}, "structures_r2SCAN": {"about": "The atoms are those nearest the guest, in Å from it, with z along the fault's normal.", "cell_ang": [[9.596, -5.54, 0.0], [0.0, 11.08, 0.0], [-1.599, -0.923, 25.337]], "at_a_height_of_-1.28_ang": ["W 0.000 0.000 0.000", "Hf -1.537 -0.887 -2.498", "Hf 1.544 -0.887 -2.498", "Hf 0.004 1.781 -2.498", "Hf 0.004 -1.813 2.496", "Hf -1.569 0.910 2.496", "Hf 1.576 0.910 2.498", "Hf -1.582 -2.739 -0.012", "Hf -3.163 -0.001 -0.012", "Hf 1.582 2.742 -0.011", "Hf 3.165 -0.001 -0.011", "Hf 1.586 -2.740 -0.011", "Hf -1.580 2.744 -0.011", "Hf 0.003 -3.720 -2.544", "Hf -3.220 1.863 -2.544", "Hf -3.213 -1.855 2.567", "Hf 3.228 1.864 -2.545", "Hf 3.219 -1.855 2.569", "Hf 0.003 3.715 2.569", "Hf 0.002 0.001 -5.063", "Hf -1.593 -0.920 5.077", "Hf 1.596 -0.919 5.078", "Hf 0.002 1.842 5.078", "Hf -1.598 -4.593 2.553", "Hf -4.776 0.913 2.553", "Hf 3.205 -3.675 -2.532", "Hf -1.580 4.613 -2.532", "Hf 1.606 -4.593 2.553", "Hf -3.174 3.688 2.553", "Hf 4.788 -0.932 -2.532"], "at_the_reference": ["W 0.000 0.000 0.000", "Hf 1.362 2.619 0.000", "Hf 2.949 -0.130 0.000", "Hf 1.323 -1.045 -2.484", "Hf -0.243 1.668 -2.484", "Hf 1.324 -1.044 2.490", "Hf -0.242 1.669 2.490", "Hf 1.307 -2.860 -0.001", "Hf -1.823 2.562 -0.001", "Hf -1.761 -1.017 -2.450", "Hf -1.762 -1.017 2.458", "Hf -1.776 -2.892 -0.001", "Hf -3.393 -0.092 -0.001", "Hf 2.976 1.718 -2.503", "Hf 2.976 1.718 2.511", "Hf -0.233 -3.865 -2.531", "Hf -3.464 1.731 -2.531", "Hf -0.234 -3.864 2.538", "Hf -3.463 1.730 2.538", "Hf -0.246 -0.142 5.027", "Hf -0.247 -0.143 -5.031", "Hf 4.583 2.646 0.000", "Hf 4.558 -1.051 -2.514", "Hf 1.369 4.473 -2.514", "Hf 4.560 -1.051 2.522", "Hf 1.370 4.474 2.522", "Hf -0.224 5.395 0.000", "Hf 4.561 -2.891 0.000", "Hf 2.955 -3.809 -2.498", "Hf -1.821 4.464 -2.498"]}, "notes_on_the_results": {"doubts": ["The lowest form found isn't the same at every site, so a lower one may have been missed at some."]}, "run_times": ["r²SCAN relaxation of the perfect crystal, in the DFT code (2 atoms): 20 s on 8 vCPUs (AMD EPYC).", "r²SCAN relaxation of a fault, with single points of it and of the perfect crystal, in the DFT code (10 atoms): 717 s on 16 vCPUs (Intel Xeon).", "a search of a guest's sites and forms on the learned potential PET-MAD (120 atoms): 22 s on 16 vCPUs (Intel Xeon).", "r²SCAN runs of the wide cell without a guest, in the DFT code, 2 runs (120 atoms): 262 to 1,050 s each on 16 vCPUs (AMD EPYC, Intel Xeon).", "r²SCAN relaxation and single point of a guest at one site, in the DFT code, 9 runs (120 atoms): 2,043 to 7,556 s each on 16 vCPUs (AMD EPYC, Intel Xeon).", "PBEsol search for the perfect crystal's volume, in the DFT code (2 atoms): 12 s on 8 vCPUs (Intel Xeon).", "PBEsol single points on r²SCAN's structures, in the DFT code, 3 runs (120 atoms): 977 to 1,868 s each on 16 vCPUs (Intel Xeon 6975P-C).", "RPBE search for the perfect crystal's volume, in the DFT code (2 atoms): 15 s on 8 vCPUs (Intel Xeon).", "RPBE single points on r²SCAN's structures, in the DFT code, 3 runs (120 atoms): 1,161 to 1,628 s each on 16 vCPUs (AMD EPYC 9755, Intel Xeon 6975P-C)."]}